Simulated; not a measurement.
{"series": "XPS lines: Si in place of the oxide's cation at the interface, for amorphous Al₂O₃ between electrodes, by the electrode", "what_changes": "the electrode. The atom with the hole differs too, as each member says", "about": "These values are gathered from the members' own records, and the series may have further members that aren't given here. A pair of members is compared in the methods that have both. The methods disagree on it if two put it in opposite orders, each by more than any stated margin, and it's otherwise too close to tell if one is within that margin. Signs are counted likewise. A percentage is null where the mean size is within the margin. Agreement between methods doesn't show that they're right.", "quantities": [{"quantity": "the change that the defect makes in an atom's O 1s binding energy, in eV", "methods_and_checks": ["XPS binding energies by ΔSCF in VASP 6.6.1, with plane waves to 420 eV and PAW potentials, in the meta-GGA r²SCAN, the meta-GGA LAK and the GGA PBEsol, each self-consistent. A binding energy is the total energy with one core electron taken from one atom, less the ground state's, with the atoms held. The valence electrons relax about the hole. The hole is spherical and has no spin, and the other core electrons are frozen, so there are no multiplets, spin–orbit splittings, satellites or widths. The structures were relaxed beforehand in our DFT code's r²SCAN. The runs have the one k-point (¼, ¼, 0), 0.2 eV of Gaussian smearing and no spin. The electron goes to the Fermi level, so the cell stays neutral. The hole's periodic images are removed by this study's own model of a Gaussian charge between grounded plates, with the oxide's calculated optical permittivity. The metal's electrons screen the hole, partly on its own atom, whose gain is counted in the bands within about 1 eV of the Fermi level. Holes are made only in the metal and within about 5.5 Å of it, since in so small a cell a further one and its images can pull the oxide's conduction band down to the Fermi level. The defect has the lowest form that a search found near its site, from starts that were built by rule or proposed by learned potentials. It's named as it was built, and its bonds show what it became. Only a few of the added and near atoms have a hole. Most near ones were picked for a bond to an added atom or for the largest change of their potential in our DFT code, so they aren't typical. The Fermi level sets its charge. Its own images are removed by that model too, with the static permittivity and a charge that is fitted to the far atoms' levels. Each binding energy is calculated as a difference from the same line in a gas, and put on an absolute scale by the measured O 1s at 539.9 eV in H₂O (as given in Huang, J. Chem. Theory Comput., 20, 7990, 2024). A shift uses no measured value. Against measurements, this study's HSE06 values (r²SCAN's at metals) were off on average by 0.32 eV (28.4%) in 55 shifts of atoms at interfaces or defects (with the right sign in 50 of the 51 of 0.3 eV or more), 0.33 eV (12.1%) in 16 shifts between layers (with the right sign in 16 of the 16 of 0.3 eV or more) and 0.42 eV (42% of a typical shift of 1 eV) in 38 lines counted from another element's or from a metal's Fermi level. Our marks are 25% with nine right signs in ten for each of the first two groups, and 0.5 eV for the third. By those, the first misses. Without GeO₂'s values, whose miss led us to change Ge's PAW file, the first group was 0.29 eV (26.6%) off, and the first misses. 49 more measured values have no calculated one. A measured peak's assignment to a bonding is itself often inferred, and some were measured on another shell, as Ga's and Ge's 3d. Of the shifts in the first two groups, O's 12 were 0.50 eV (32.1%) off. As a test of the frozen core, HSE06's shifts between gas molecules were set against all-electron ΔSCF in PySCF: O 1s was, on average over 15 shifts, 0.02 eV (1%) off. Each value is one atom's, in one small model, and atoms of one bonding differ by a few tenths of an eV in a glass. The core is frozen but for the hole."], "members": [{"member": "Mo(110) with 6.2 more O per nm²: Si in place of Al (built at Al113), 2.9 Å into the amorphous Al₂O₃ from the electrode's outer plane at interface 1: O214, bonded to the added Si, with bonds to two Al and one Si", "note": "With the defect, 13 bonds beyond the defect's own atoms have formed or broken, so the changes include a rearrangement of the stack.", "r²SCAN": 1.84, "LAK": 1.92, "PBEsol": 1.69}, {"member": "Mo(110) with 6.2 more O per nm²: Si in place of Al (built at Al113), 2.9 Å into the amorphous Al₂O₃ from the electrode's outer plane at interface 1: O227, bonded to the added Si, with bonds to two Al and one Si", "note": "With the defect, 13 bonds beyond the defect's own atoms have formed or broken, so the changes include a rearrangement of the stack.", "r²SCAN": 1.96, "LAK": 2.04, "PBEsol": 1.82}, {"member": "TaN(001) with 4.8 more O per nm²: Si in place of Al (built at Al303), 2.9 Å into the amorphous Al₂O₃ from the electrode's outer plane at interface 1: O206, bonded to the added Si, with bonds to two Al and one Si", "r²SCAN": 0.91, "LAK": 0.93, "PBEsol": 0.88}, {"member": "TaN(001) with 4.8 more O per nm²: Si in place of Al (built at Al303), 2.9 Å into the amorphous Al₂O₃ from the electrode's outer plane at interface 1: O316, bonded to the added Si, with bonds to one Al, one Si and one Ta", "r²SCAN": 0.89, "LAK": 0.92, "PBEsol": 0.86}, {"member": "TiN(001) with 5.2 more O per nm²: Si in place of Al (built at Al175), 2.2 Å into the amorphous Al₂O₃ from the electrode's outer plane at interface 1: O150, bonded to the added Si, with bonds to two Al and one Si", "r²SCAN": 0.66, "LAK": 0.68, "PBEsol": 0.61}, {"member": "W(110) with 6.2 more O per nm²: Si in place of Al (built at Al201), 3.1 Å into the amorphous Al₂O₃ from the electrode's outer plane at interface 1: O149, bonded to the added Si, with bonds to two Al and one Si", "note": "With the defect, 4 bonds beyond the defect's own atoms have formed or broken, so the changes include a rearrangement of the stack.", "r²SCAN": 0.96, "LAK": 0.97, "PBEsol": 0.91}, {"member": "W(110) with 6.2 more O per nm²: Si in place of Al (built at Al201), 3.1 Å into the amorphous Al₂O₃ from the electrode's outer plane at interface 1: O184, bonded to the added Si, with bonds to three Al and one Si", "note": "With the defect, 4 bonds beyond the defect's own atoms have formed or broken, so the changes include a rearrangement of the stack.", "r²SCAN": 0.73, "LAK": 0.75, "PBEsol": 0.68}], "agreement": {"margin": 0.1, "all methods": {"on_each_member's_sign": {"agree": 7, "disagree": 0}, "on_each_pair's_order": {"agree": 17, "disagree": 0, "too_close_to_tell": 4}}, "LAK against r²SCAN": {"on_each_member's_sign": {"agree": 7, "disagree": 0}, "on_each_pair's_order": {"agree": 17, "disagree": 0, "too_close_to_tell": 4}, "mean_difference": 0.0371, "mean_absolute_difference_as_percent_of_the_mean_size": 3.3, "mean_absolute_difference_in_changes_between_members_as_percent_of_their_mean_size": 5.5}, "PBEsol against r²SCAN": {"on_each_member's_sign": {"agree": 7, "disagree": 0}, "on_each_pair's_order": {"agree": 17, "disagree": 0, "too_close_to_tell": 4}, "mean_difference": -0.0714, "mean_absolute_difference_as_percent_of_the_mean_size": 6.3, "mean_absolute_difference_in_changes_between_members_as_percent_of_their_mean_size": 9.4}}}, {"quantity": "the added atom's Si 2p binding energy from the Fermi level, in eV", "methods_and_checks": ["XPS binding energies by ΔSCF in VASP 6.6.1, with plane waves to 420 eV and PAW potentials, in the meta-GGA r²SCAN, the meta-GGA LAK and the GGA PBEsol, each self-consistent. A binding energy is the total energy with one core electron taken from one atom, less the ground state's, with the atoms held. The valence electrons relax about the hole. The hole is spherical and has no spin, and the other core electrons are frozen, so there are no multiplets, spin–orbit splittings, satellites or widths. The structures were relaxed beforehand in our DFT code's r²SCAN. The runs have the one k-point (¼, ¼, 0), 0.2 eV of Gaussian smearing and no spin. The electron goes to the Fermi level, so the cell stays neutral. The hole's periodic images are removed by this study's own model of a Gaussian charge between grounded plates, with the oxide's calculated optical permittivity. The metal's electrons screen the hole, partly on its own atom, whose gain is counted in the bands within about 1 eV of the Fermi level. Holes are made only in the metal and within about 5.5 Å of it, since in so small a cell a further one and its images can pull the oxide's conduction band down to the Fermi level. The defect has the lowest form that a search found near its site, from starts that were built by rule or proposed by learned potentials. It's named as it was built, and its bonds show what it became. Only a few of the added and near atoms have a hole. Most near ones were picked for a bond to an added atom or for the largest change of their potential in our DFT code, so they aren't typical. The Fermi level sets its charge. Its own images are removed by that model too, with the static permittivity and a charge that is fitted to the far atoms' levels. Each binding energy is calculated as a difference from the same line in a gas, and put on an absolute scale by the measured Si 2p at 107.3 eV in SiH₄ (as given in Ozaki, arXiv:1607.05544, 2016). A shift uses no measured value. Against measurements, this study's HSE06 values (r²SCAN's at metals) were off on average by 0.32 eV (28.4%) in 55 shifts of atoms at interfaces or defects (with the right sign in 50 of the 51 of 0.3 eV or more), 0.33 eV (12.1%) in 16 shifts between layers (with the right sign in 16 of the 16 of 0.3 eV or more) and 0.42 eV (42% of a typical shift of 1 eV) in 38 lines counted from another element's or from a metal's Fermi level. Our marks are 25% with nine right signs in ten for each of the first two groups, and 0.5 eV for the third. By those, the first misses. Without GeO₂'s values, whose miss led us to change Ge's PAW file, the first group was 0.29 eV (26.6%) off, and the first misses. 49 more measured values have no calculated one. A measured peak's assignment to a bonding is itself often inferred, and some were measured on another shell, as Ga's and Ge's 3d. Of the shifts in the first two groups, Si's 36 were 0.20 eV (10.8%) off. As a test of the frozen core, HSE06's shifts between gas molecules were set against all-electron ΔSCF in PySCF: Si 2p was, on average over 5 shifts, 0.26 eV (12%) too large. Each value is one atom's, in one small model, and atoms of one bonding differ by a few tenths of an eV in a glass. The core is frozen but for the hole."], "members": [{"member": "Mo(110) with 6.2 more O per nm²: Si in place of Al (built at Al113), 2.9 Å into the amorphous Al₂O₃ from the electrode's outer plane at interface 1: Si260, added, with bonds to four O", "note": "With the defect, 13 bonds beyond the defect's own atoms have formed or broken, so the changes include a rearrangement of the stack.", "r²SCAN": 103.7, "LAK": 103.9, "PBEsol": 103.43}, {"member": "TaN(001) with 4.8 more O per nm²: Si in place of Al (built at Al303), 2.9 Å into the amorphous Al₂O₃ from the electrode's outer plane at interface 1: Si328, added, with bonds to four O", "r²SCAN": 103.46, "LAK": 103.68, "PBEsol": 103.26}, {"member": "TiN(001) with 5.2 more O per nm²: Si in place of Al (built at Al175), 2.2 Å into the amorphous Al₂O₃ from the electrode's outer plane at interface 1: Si313, added, with bonds to five O", "r²SCAN": 102.86, "LAK": 103.03, "PBEsol": 102.58}, {"member": "W(110) with 6.2 more O per nm²: Si in place of Al (built at Al201), 3.1 Å into the amorphous Al₂O₃ from the electrode's outer plane at interface 1: Si260, added, with bonds to four O", "note": "With the defect, 4 bonds beyond the defect's own atoms have formed or broken, so the changes include a rearrangement of the stack.", "r²SCAN": 103.46, "LAK": 103.64, "PBEsol": 103.24}], "agreement": {"margin": 0.1, "all methods": {"on_each_member's_sign": {"agree": 4, "disagree": 0}, "on_each_pair's_order": {"agree": 5, "disagree": 0, "too_close_to_tell": 1}}, "LAK against r²SCAN": {"on_each_member's_sign": {"agree": 4, "disagree": 0}, "on_each_pair's_order": {"agree": 5, "disagree": 0, "too_close_to_tell": 1}, "mean_difference": 0.193, "mean_absolute_difference_as_percent_of_the_mean_size": 0.2, "mean_absolute_difference_in_changes_between_members_as_percent_of_their_mean_size": 6.7}, "PBEsol against r²SCAN": {"on_each_member's_sign": {"agree": 4, "disagree": 0}, "on_each_pair's_order": {"agree": 5, "disagree": 0, "too_close_to_tell": 1}, "mean_difference": -0.242, "mean_absolute_difference_as_percent_of_the_mean_size": 0.2, "mean_absolute_difference_in_changes_between_members_as_percent_of_their_mean_size": 11.5}}}]}